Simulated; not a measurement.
{"formula": "SrPd5Au7", "space_group": "Imm2", "property": "optical response and colour of a metal", "method": {"name": "r²SCAN", "program": "dft", "known_error": "In our tests on 21 metals, its reflectance near 633 nm missed the measured one by 4 percentage points in the median, but by 19 to 28 in copper, TiN and AuAl₂, and in an earlier test by 38 in VN."}, "notes": ["The spectrum is that of independent particles, without local fields or spin–orbit coupling. The free electrons' damping isn't calculated, but taken as 0.1 eV. The transitions between bands are smeared by 0.1 eV, and their lifetimes, which would smooth peaks and dips, are left out.", "A reflectance is a flat surface's at normal incidence, and the colour is that of its mirror reflection in daylight. They and ε are means over polarisations. The film is free-standing and has that mean ε, and the sunlight is AM1.5G. The sphere is far smaller than the wavelength, and a value for a range is a mean over photon energy.", "r²SCAN puts the filled d bands of Au too high, so any transitions from them begin too low, in a true metal by some tenths of an eV.", "The lowest plasmon is taken as the first energy at which ε₁ rises through zero with an ε₂ under 2, or under 5 if that zero is sharp."], "values": {"unscreened_plasma_energy_of_free_electrons_eV": 4.34, "least_unscreened_plasma_energy_over_polarisations_eV": 4.14, "polarisation_of_plasmon_and_onset": "none, as they are those of the mean ε", "lowest_plasmon_eV": null, "interband_onset_eV": null, "reflectance_percent": {"450 nm": 48, "550 nm": 52, "633 nm": 56, "650 nm": 57}, "permittivity_at_633_nm": {"ε1": -5.0, "ε2": 14}, "interband_ε2": {"0.5 eV": 103, "0.75 eV": 49, "1 eV": 27, "1.25 eV": 21, "1.5 eV": 18, "2 eV": 14, "3 eV": 11, "5 eV": 5.3}, "plasmonic_quality_−ε1/ε2_at_633_nm": 0.35, "colour_CIELAB": {"L*": 77, "a*": 2, "b*": 4, "C*": 4}, "sunlight_absorbed_by_an_opaque_piece_percent": 37, "daylight_through_a_10_nm_film_percent": 32, "width_of_hyperbolic_range_eV": 0.0, "absorption_of_a_small_sphere_in_water_um2_per_um3": {"400 to 700 nm": 21, "700 to 1350 nm": 6.0}, "mean_interband_ε2_from_800_to_2500_nm": 38}, "structure": {"cell": {"a": 5.475, "b": 9.284, "c": 9.271}, "sites": [["Sr", "2a", 0, 0, 0], ["Pd", "2b", 0, 0.5, 0.2681], ["Pd", "8e", 0.2501, 0.2495, 0.7501], ["Au", "2a", 0, 0, 0.3447], ["Au", "2a", 0, 0, 0.6621], ["Au", "2b", 0, 0.5, 0.7218], ["Au", "4d", 0, 0.284, 0.4987], ["Au", "4d", 0, 0.3459, 0.0012]], "relaxed_in": "r²SCAN", "starting_structure": "a calculated one from the Alexandria database"}, "ground_state": {"method": "r²SCAN", "program": "dft", "energy_above_hull_meV_per_atom": 39, "magnetic_order": "none"}, "notes_on_the_results": {"notes": ["The free electrons' plasma energy is 4.34 eV (4.4 along a, 4.5 along b and 4.1 along c). The mean ε₁ first rises through zero at 6.96 eV, but with an ε₂ of 3.0 that is too damped to count as a plasmon. With such a loss a zero counts only if its width is under a fifth of its energy, and this one's width is more than that energy. The mean ε has no plasmon up to 24 eV.", "The mean ε₂ of the transitions between bands is already over 1 at 0.3 eV, the lowest energy that is looked at, so no onset is given.", "At 633 nm, depending on the polarisation, it reflects 54% along a, 58% along b and 57% along c, a contrast of 4 points.", "The absorption of a small sphere of it in water has no strong, clear peak between 0.5 and 5 eV, but rises to 93 μm² per μm³ by 5 eV. The sphere's plasmon needs ε₁ near −3.5 and a small ε₂.", "From 6.56 eV to 7.05 eV, ε₁ is negative for one polarisation and positive for another. But to count as hyperbolic it has to be larger in size than ε₂ in both, and no such range is 0.05 eV wide. Within that stretch it comes nearest at 6.88 eV, where ε is −0.02 + 2.7i along a, 0.08 + 3.3i along b and −0.12 + 3.1i along c."]}, "run_times": {"this_property": ["r²SCAN single point with independent-particle optics (13 atoms, 256 k-points, 128-point k-mesh for the optics, 217 bands, k·p interpolation between the k-points): 8.7 min on 4 vCPUs (Intel Xeon)."]}}